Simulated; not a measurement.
{"formula": "K2BiHCl6", "space_group": "P1", "property": "effective masses", "method": {"name": "r²SCAN+rVV10 without spin–orbit coupling or phonons, as the bare bands' conductivity masses, averaged over each edge's carriers at 300 K", "program": "The DFT code and BoltzTraP2 26.3.1"}, "notes": ["A carrier's mass is the harmonic mean over directions.", "The distance to the next band is the least at one k-point, among the states within 0.1 eV of the edge.", "Spin–orbit coupling on its heavy atoms can change the masses markedly.", "Coordinates of k are in the reciprocal axes of the conventional cell.", "The remaining notes are on the crystal's structure and ground state.", "Without spin–orbit coupling, the gap in r²SCAN+rVV10 of a compound of Pb, Bi or Po can be far wider than the real one, as it is in PbTe and Bi₂Te₃.", "With spin–orbit coupling a gap in r²SCAN+rVV10 is usually too narrow, so it needn't be nearer the real one than the gap without."], "caution": "Some of these results are doubtful; see the notes after them.", "values": {"electron_mass_mₑ": 3.4, "electron_masses_by_direction_mₑ": {"at 18° from [101]": 2.3, "at 9° from [011]": 4.1, "at 12° from [11−1]": 5.0}, "electron_density_of_states_mass_mₑ": 4.1, "effective_density_of_conduction_states_at_300_K_per_cm3": 2.1e+20, "conduction_bottom_at": "near k = (0.41, 0.02, −0.4)", "distance_to_the_next_conduction_band_eV": 0.47, "hole_mass_mₑ": 5.8, "hole_masses_by_direction_mₑ": {"at 25° from c": 2.9, "at 10° from b": 8.9, "at 9° from the normal to the bc plane": 17}, "hole_density_of_states_mass_mₑ": 6.7, "effective_density_of_valence_states_at_300_K_per_cm3": 4.3e+20, "valence_top_at": "zone-boundary point k = (0, 0, 0.5)", "distance_to_the_next_valence_band_eV": 0.43}, "structure": {"cell": {"a": 5.97, "b": 7.681, "c": 7.612, "alpha": 108.35, "beta": 111.81, "gamma": 104.07}, "sites": [["K", "1a", 0, 0, 0], ["K", "1a", 0.1588, 0.6741, 0.4501], ["Bi", "1a", 0.5774, 0.3595, 0.7739], ["H", "1a", 0.7734, 0.1449, 0.4164], ["Cl", "1a", 0.0199, 0.2482, 0.4234], ["Cl", "1a", 0.0543, 0.4033, 0.9564], ["Cl", "1a", 0.4488, 0.0602, 0.8855], ["Cl", "1a", 0.4941, 0.0322, 0.4079], ["Cl", "1a", 0.6856, 0.5912, 0.5868], ["Cl", "1a", 0.6987, 0.6839, 0.102]], "relaxed_in": "r²SCAN+rVV10", "starting_structure": "a calculated one from the Alexandria database"}, "ground_state": {"method": "r²SCAN+rVV10", "program": "dft", "energy_above_hull_meV_per_atom": 47, "magnetic_order": "none"}, "notes_on_the_results": {"notes": ["The remaining notes are on the crystal's structure and ground state.", "The crystal's relaxation moved far from the starting structure."], "on_the_method": {"known_error": "We have no test on bands as narrow as its electrons' and holes', whose masses depend strongly on the functional, and whose real carriers often hop as small polarons."}}, "run_times": {"this_property": ["r²SCAN+rVV10 single point with band energies, 4 runs (10 atoms, 36 k-points): from 10 s (bands at 106 k-points) to 24 s (bands at 320 k-points) on 16 vCPUs (Intel Xeon), summing to 74 s.", "r²SCAN+rVV10 single point with band energies (10 atoms, 36 k-points, bands at 1 k-point): 7 s on 4 vCPUs (AMD EPYC).", "BoltzTraP2, band interpolation and Boltzmann transport (10 atoms, 3 bands, 359 irreducible k-points): 3 s on 4 vCPUs (Intel Xeon).", "Together these used 20 vCPU-minutes."]}}